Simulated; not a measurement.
{"formula": "SrIrSn3", "space_group": "I4mm", "property": "orbital make-up of the electronic states", "method": {"name": "r²SCAN, with Löwdin's projections of the states", "program": "our DFT code", "known_error": "In our tests on 61 crystals, our DFT code and VASP agreed within 0.05 eV on a centre and 1 point on a share nine times in ten, but another choice of orbitals often changes a share by 10 to 60% of itself, and typically moves a centre by 0.1 eV, or by 0.3 for an early metal's d and 0.7 for a metal's p."}, "notes": ["Our DFT code projects the states on free atoms' orbitals, made orthogonal by Löwdin's method, and our own script averages over energy, so counts and shares are approximate.", "A shell's centre is the mean energy of the middle 80% of its filled states, over all its element's atoms, and its marks are the means around their 10% and 90% points. Its count includes its share of the bonds, so a formally empty shell has one too.", "Energies are from the Fermi level, and states are counted down to −12 eV, or −17 for Sn 5s and Sn 5p. A shell may have gaps between its marks, so its centre is a mean and needn't be a level. Weight in a distant band can pull a mark far out, and the centre too.", "Densities of states are of both spins, and are converged to about 5%, except beside narrow peaks and in dips. Those at the Fermi level are averaged over about 0.1 eV, so beside a steep edge they take in its tail.", "The rest of the states lies in shells that aren't named, such as most elements' outer s, or in no orbital, as between the atoms. Most metals' empty p shells aren't projected on, so their neighbours' counts and shares take in part of that weight.", "The empty d shell of Sr is projected on for the shares, and not for the counts.", "The d shell of Sr is wide enough to take in part of the neighbours' states, so its weight at the Fermi level can be too high.", "These states are calculated without spin–orbit coupling, which would split Ir 5d and Sn 5p."], "structure": {"cell": {"a": 4.827, "c": 11.069}, "sites": [["Sr", "2a", 0, 0, 0], ["Ir", "2a", 0, 0, 0.3461], ["Sn", "2a", 0, 0, 0.5761], ["Sn", "4b", 0, 0.5, 0.2499]], "relaxed_in": "r²SCAN", "starting_structure": "a calculated one from the Open Quantum Materials Database"}, "values": {"filled_shells": {"Ir 5d": {"electrons_per_atom": 8.3, "centre_eV": -2.64, "lower_mark_eV": -4.4, "upper_mark_eV": -1.1}, "Sn 5s": {"electrons_per_atom": 1.5, "centre_eV": -7.31, "lower_mark_eV": -9.9, "upper_mark_eV": -2.4}, "Sn 5p": {"electrons_per_atom": 2.8, "centre_eV": -2.97, "lower_mark_eV": -7.1, "upper_mark_eV": -0.6}}, "states_at_the_fermi_level_per_eV_per_atom": 0.33, "mean_states_per_eV_per_atom_in_ranges_from_the_fermi_level": {"−1.5 to 0 eV": 0.56, "−0.3 to 0 eV": 0.44, "0 to 0.3 eV": 0.32, "0 to 1.5 eV": 0.29}, "shares_at_the_fermi_level_percent": {"Sn 5p": 47, "Ir 5d": 23, "Sr 4d": 13, "Sn 5s": 9, "the rest": 7}, "states_at_the_fermi_level_per_eV_per_atom_of_its_element": {"Sr 4d": 0.22, "Ir 5d": 0.38, "Sn 5s": 0.052, "Sn 5p": 0.26}}, "ground_state": {"method": "r²SCAN", "program": "our DFT code", "energy_above_hull_meV_per_atom": 8, "magnetic_order": "none"}, "notes_on_the_results": {"notes": ["Within 1.5 eV of the Fermi level the density of states, per eV and atom and averaged over about 0.1 eV, is highest (0.65) at −1.30 eV. Within 1.5 eV of the Fermi level it is lowest (0.19) at +1.45 eV."]}, "run_times": {"this_property": ["Our DFT code, r²SCAN single point with density of states, 2 runs (5 atoms, 8×8×8 k-mesh, 15×15×15 k-mesh for the density of states): 71 to 76 s each on 4 vCPUs (AMD EPYC).", "Of these, the runs added for the analysis of the shells (methods run: r²SCAN) used 5.1 vCPU-minutes.", "Of these, the runs added for the analysis of the Fermi level (methods run: r²SCAN) used 4.7 vCPU-minutes.", "A calculation may also rest on runs that weren't added for it."]}}